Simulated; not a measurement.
{"formula": "NbFeGe", "space_group": "P-62m", "property": "altermagnetism and spin splitting", "method": {"name": "r²SCAN", "program": "dft", "known_error": "Its classing of a given order agreed with a second analysis for all 137 antiferromagnets in our tests, so it is as sure as the calculated order and structure."}, "notes": ["The remaining notes are on the crystal's structure and ground state.", "r²SCAN puts the magnetic metals Cr, Fe and Co too low in energy beside many of their compounds, so one that has been made can seem unstable, most of all where that element is among its competing phases.", "r²SCAN can give a metal moments that are too large, or that the real one lacks, and can choose the wrong order."], "caution": "The crystal's structure or ground state is in some doubt; see the notes after the results.", "structure": {"cell": {"a": 6.546, "c": 3.553}, "sites": [["Nb", "3f", 0.4092, 0, 0], ["Fe", "3g", 0.7466, 0, 0.5], ["Ge", "1a", 0, 0, 0], ["Ge", "2d", "1/3", "2/3", 0.5]], "relaxed_in": "r²SCAN", "starting_structure": "a calculated one from the Alexandria database"}, "values": {"is_altermagnet": false, "largest_spin_moment_within_a_sphere_μB": 2.46}, "ground_state": {"method": "r²SCAN", "program": "dft", "energy_above_hull_meV_per_atom": 19, "magnetic_order": "antiferromagnetic"}, "notes_on_the_results": {"notes": ["In the calculated order, spins are parallel out to 3.55 Å, and opposed in 2/3 of the Fe–Fe pairs at 4.30 Å and in none at 4.57 Å. The real crystal's pattern can be another.", "It isn't an altermagnet, since a translation takes one spin's atoms to the other's, which makes the two spins' bands the same at every k-point. None of the orders that were searched is one.", "The remaining notes are on the crystal's structure and ground state.", "The crystal lies 19 meV per atom above another structure of this formula, one from our own calculations in space group P4/nmm.", "A non-collinear magnetic order, of which none was calculated, is likely to be lower.", "In its magnetic order, a distortion strains the crystal by up to 0.3% and shifts atoms by up to 0.03 Å, which is averaged out in the structure that is given."]}}